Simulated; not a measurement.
{"formula": "ScPd3Ga2", "space_group": "P6_3/mmc", "property": "electric field gradients and quadrupole couplings", "method": {"name": "r²SCAN", "program": "our DFT code", "known_error": "In our tests on 74 crystals, 83 quadrupole couplings of various elements lay typically 10% from the measured ones, and within 25% four times in five, though small ones can be far off."}, "notes": ["The gradients are for atoms at rest. Vzz is the tensor's principal value of largest size. A coupling is the size of eQVzz/h, for the isotope's tabulated quadrupole moment Q (Stone, IAEA, INDC(NDS)-0833, 2021). A site's number counts its element's sites in the structure's order."], "caution": "Some of these results are doubtful; see the notes after them.", "structure": {"cell": {"a": 4.318, "c": 11.821}, "sites": [["Sc", "2b", 0, 0, 0.25], ["Pd", "2a", 0, 0, 0], ["Pd", "4f", "1/3", "2/3", 0.1293], ["Ga", "4f", "1/3", "2/3", 0.5909]], "relaxed_in": "r²SCAN", "starting_structure": "a guess, made by putting other elements into another crystal's structure, and relaxing or resizing it with learned potentials"}, "values": {"sites": {"Sc": {"Vzz_1e21_V_per_m2": -1.81, "asymmetry": 0.0, "isotope": "45Sc", "quadrupole_coupling_size_MHz": 9.63, "highest_NQR_line_MHz": 2.06}, "Pd1": {"Vzz_1e21_V_per_m2": 2.47, "asymmetry": 0.0, "isotope": "105Pd", "quadrupole_coupling_size_MHz": 39.5, "highest_NQR_line_MHz": 11.8}, "Pd2": {"Vzz_1e21_V_per_m2": -0.8, "asymmetry": 0.0, "isotope": "105Pd", "quadrupole_coupling_size_MHz": 12.8, "highest_NQR_line_MHz": 3.85}, "Ga": {"Vzz_1e21_V_per_m2": 6.66, "asymmetry": 0.0, "Vzz_axis": "along c (towards a neighbouring Pd)", "isotope": "69Ga", "quadrupole_coupling_size_MHz": 27.5, "highest_NQR_line_MHz": 13.8}}}, "ground_state": {"method": "r²SCAN", "program": "our DFT code", "energy_above_hull_meV_per_atom": 0, "magnetic_order": "none"}, "notes_on_the_results": {"notes": ["By Löwdin's projections, Ga's p orbital along the axis of Vzz holds 0.70 electrons, and the two across it 0.84 each on average. These counts move charge from anions to cations, so they compare only between sites with like neighbours, and to about 0.03 electron. In our tests an imbalance of under 0.2 electron followed the gradient poorly.", "The gradient at Pd1 and Pd2 is what is left of large parts that cancel. In our repeats of gradients over 0.3 × 10²¹ V/m² that passed our other checks, our DFT code's and VASP's sizes differed by over a quarter at 3 of 36 sites of Pd and 12 of 55 of Pt.", "At Sc, Pd1 and Pd2, a coarser mesh of k-points may change the gradient by up to a quarter, or by 0.04 × 10²¹ V/m² where it is small.", "The remaining notes are on the crystal's structure and ground state.", "Learned potentials relaxed some other structures of this formula and put them higher, and DFT didn't calculate them, so one may still be lower."]}, "run_times": {"this_property": ["Our DFT code, r²SCAN single point with electric field gradients (12 atoms, 1,350 k-points): 12 s on 16 vCPUs (AMD EPYC).", "Our DFT code, r²SCAN single point with electric field gradients (12 atoms, 720 k-points): 32 s on 4 vCPUs (AMD EPYC).", "Our DFT code, r²SCAN single point (12 atoms, 720 k-points): 63 s on 4 vCPUs (Intel Xeon).", "Together these used 9.5 vCPU-minutes."]}}